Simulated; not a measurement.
{"film": "amorphous In–Ga–Zn oxide (In:Ga:Zn = 3:1:2)", "defect": "an oxygen vacancy", "method": "Plane-wave PAW DFT in VASP 6.6.1, with the potentials In_d, Ga_d_GW, Zn, O and H, at 450 eV, in a periodic amorphous cell of about 72 metal atoms, made self-consistent at the one k-point (¼, ¼, ¼). Each run begins with a rough one in PBEsol, which in a charged cell gives a BRMIX warning, as it starts from neutral atoms. Every run is a single point at a structure that r²SCAN relaxed in our DFT code, in a cell that a learned potential had quenched. A defect's structure is a minimum from a search about one site. It needn't be the lowest there, nor its charge the stable one. The cell has one defect for about 100 O, and a uniform background cancels any charge. Its O are matched to the perfect film's by the least movement, which also names any vacant site, and a distance from the defect is from the nearest of that site and its H. r²SCAN and LAK are meta-GGAs, and HSE06 is a screened hybrid. A shift is a core electron's binding energy, as XPS sees it, less its element's mean in the perfect cell. An initial-state shift has no hole, and is that of the depth of r²SCAN's 1s level, for the metals too. A shift with the hole comes from the cost in total energy of taking an electron from one atom's O 1s, In 3d, Ga 2p or Zn 2p shell and out of the cell, while the valence electrons relax, without spin, and the atoms and the other core electrons are held. That cost less the 1s level's depth is set against its mean over eight O, or two atoms of that metal, drawn at random from the perfect cell, and the difference is added to the initial-state shift. A defect's cell is aligned with the perfect one on the levels of the half of the atoms that lie furthest from the defect. The atoms described are any hydroxyl's O, the nearest metal to any H on metal and, where electrons are trapped, the nearby metal or pair of metals whose spheres gain most s electrons in r²SCAN. Beside an H, those must also match the metals that hold the electrons in our DFT code. If that leaves no O or no metal, the most changed one is added, which is that within 4 Å whose 1s level the defect moves most, up or down. In, Ga and Zn count as bonded to O within 2.65, 2.35 and 2.5 Å, and to H within 2.45, 2.2 and 2.25, and H to O within 1.3.", "film's_making": "The film is modelled by 7 cubic, periodic and stoichiometric cells of 168 atoms, with no surface and no hydrogen of their own. A learned potential cooled each from a melt, at 10 K/ps from 1,900 to 700 K, at no pressure. 1 more of this film's cells was dropped for beginning to crystallise. r²SCAN relaxed the cells to zero pressure, though a cube keeps a shear stress of about 1 GPa, and aged them: it put a vacancy (neutral, and +2) or a proton at each O, or a hydride beside each metal atom, relaxed, undid that and relaxed again, and kept any form that was over 0.04 eV lower with no O–O or metal–metal bond. A wider search can still find lower ones. A sputtered or ALD film isn't made so, and its structure may differ.", "known_errors": "An initial-state shift can have the wrong sign beside a defect: in our first 450 or so defects, r²SCAN's hole added 0.4 to 1.0 eV at a hydroxyl, and took 0.3 to 1.0 eV from a metal with trapped electrons, 0.2 ± 0.1 from a hydride's metal and 0.1 ± 0.2 from an O beside a vacancy. Beside a charged defect that was alone, with no free carriers, the shifts would be roughly 0.2 eV higher for each positive charge and lower for each negative one, which can be 100% of them, and that isn't added. The few drawn atoms leave the zero of the shifts with a hole unsure by about 0.04 eV, or 8% of a shift of 0.5 eV. In five defects' cells, a cutoff of 600 eV or four k-points moved r²SCAN's shifts by at most 0.01 eV, or 2% of their mean size. Between gases, such shifts were within about 5% of those of PySCF with all electrons, though each metal had only two or three gases. No larger cell was tried, and no second code has repeated a film.", "lab_check": "Against hydroxyls' measured O 1s shifts in eight crystalline hydroxides and oxyhydroxides, r²SCAN's were 14% (0.16 eV) off on average, mostly too small, which passes our bar of 25%. LAK's and HSE06's were 12% off. In amorphous InGaZnO₄, ZnGa₂O₄ and ZnAl₂O₄, seven separations of O 1s from a metal's line, less the same in that metal's own oxide, were 92% (0.23 eV) off in r²SCAN, which misses that bar, though the sources themselves scatter by 0.1 to 0.3 eV. The shifts of metal–metal bonds in GaSe and InSe had the right sign and were 33% too small, but are too few for a test. No shift at a vacancy or a hydride was checked.", "series": "XPS shifts: oxygen vacancies in amorphous In–Ga–Zn oxide (In:Ga:Zn = 3:1:2)", "cell": {"name": "cell 2, site 148", "atoms_with_no_defect": "In36 Ga12 Zn24 O96", "side_Å": 12.87, "film's_density_g/cm³": 6.19}, "charge": "+2", "metals_about_the_vacant_site_in_the_perfect_film": "In2Ga", "atoms_within_4_Å_of_the_defect_or_described_below,_by_their_numbers_in_this_cell,_xyz_in_Å": "the vacant site: 0.00 0.00 0.00; O 144: 1.77 1.23 0.14; In 6: 0.25 -1.98 0.84; In 11: -1.66 1.67 -0.71; O 165: 1.78 -1.71 -0.64; O 163: -1.91 1.28 1.44; O 91: -2.64 -0.18 -0.84; Ga 37: 2.40 0.47 1.71; O 93: -0.72 -1.13 2.76; O 125: -1.71 -2.49 0.61; O 123: 1.90 -1.29 2.06; Ga 43: -0.92 0.72 2.86; O 119: 0.88 1.05 2.79; In 21: 3.08 0.21 -1.11; Zn 61: 1.31 3.13 0.26; Zn 51: -2.03 -1.51 -2.29; O 159: -0.58 3.37 -0.08; O 99: -1.12 -0.23 -3.33; Zn 55: -3.38 -0.11 1.01; O 166: -1.40 2.60 -2.59; O 128: 2.41 0.78 -3.09", "about_this_form": ["The perfect film here is a lower form of the cell, to which the search for this defect led, though the drawn atoms are the first form's.", "The film doesn't go back once this defect is undone, so its changes include a lasting rearrangement."], "atoms": [{"line": "O 1s of atom 144", "is": "the most changed O within 4 Å", "neighbours_(and_how_many_O_each_metal_has)": "Ga at 1.86 Å (5 O), Zn at 1.96 Å (4 O), In at 2.08 Å (6 O)", "from_the_defect_Å": 2.16, "in_the_perfect_film": "Ga at 1.83 Å (4 O), Zn at 2.08 Å (4 O), In at 2.18 Å (6 O), In at 2.35 Å (6 O)", "moved_from_there_Å": 0.8, "initial-state_shift_in_r²SCAN_eV": -0.09, "of_which_the_change_from_the_perfect_film_eV": -0.49, "shift_with_the_hole_eV": {"r²SCAN": 0.01, "LAK": 0.05, "HSE06": 0.01}}, {"line": "In 3d of atom 11", "is": "the most changed metal within 4 Å", "neighbours": "O at 2.09, 2.11, 2.12, 2.15 and 2.20 Å; nearest metal Zn at 3.01 Å", "from_the_defect_Å": 2.45, "in_the_perfect_film": "O at 2.13, 2.13, 2.15, 2.17, 2.24 and 2.29 Å; nearest metal Zn at 2.97 Å", "moved_from_there_Å": 0.33, "initial-state_shift_in_r²SCAN_eV": 0.49, "of_which_the_change_from_the_perfect_film_eV": 0.42, "shift_with_the_hole_eV": {"r²SCAN": 0.48, "LAK": 0.48, "HSE06": 0.54}}], "other_atoms_within_4_Å": {"columns": "the atom (and its neighbours), its distance from the defect in Å, its initial-state shift in r²SCAN, and the change in that from the perfect film, in eV", "rows": ["In 6 (5 O) 2.17 0.44 0.01", "O 165 (In4) 2.55 -0.15 -0.14", "O 163 (In2GaZn) 2.71 0.44 0.48", "O 91 (InGaZn2) 2.77 0.50 -0.01", "Ga 37 (5 O, was 4 O) 2.99 -0.16 -0.18", "O 93 (In2GaZn, was InGaZn) 3.07 0.07 0.32", "O 125 (In2Zn, was In2Zn2) 3.08 -0.15 0.07", "O 123 (In2GaZn, was InGaZn2) 3.08 -0.13 -0.44", "Ga 43 (4 O) 3.09 -0.04 0.18", "O 119 (InGa2Zn) 3.11 -0.09 -0.33", "In 21 (6 O) 3.28 -0.03 -0.21", "Zn 61 (4 O) 3.41 -0.34 -0.35", "Zn 51 (4 O) 3.42 0.09 0.24", "O 159 (In3Zn) 3.42 0.12 0.03", "O 99 (InGaZn) 3.53 -0.14 0.06", "Zn 55 (4 O, was 5 O) 3.53 0.43 0.24", "O 166 (In3Ga) 3.93 0.50 0.09", "O 128 (In3Zn) 4.00 0.06 0.05"]}, "initial-state_shifts_in_r²SCAN_of_the_cell's_95_O": {"mean_change_from_the_perfect_film_of_the_12_within_4_Å_eV": -0.03, "greatest_eV": {"here": 0.64, "at_the_same_sites_in_the_perfect_film": 0.86}, "number_over_+0.8_eV": {"here": 0, "at_the_same_sites_in_the_perfect_film": 1}}, "rough_addition_to_the_shifts_beside_the_defect_if_it_were_alone,_with_no_background_or_free_carriers,_as_a_point_charge_in_the_film's_calculated_static_permittivity_eV": 0.37, "mean_seconds_for_one_hole_on_16_vCPUs,_with_the_last_two_starting_from_r²SCAN's_orbitals": {"the start in PBEsol": 182, "r²SCAN": 278, "LAK": 338, "HSE06": 2028}, "run_times": ["r²SCAN ground state, with core levels and field gradients, in VASP, 2 runs (167 to 168 atoms): 426 to 607 s each on 16 vCPUs (AMD EPYC, Intel Xeon).", "single points with a core hole in r²SCAN, then LAK, then HSE06, in VASP, 2 runs (167 atoms): 2,281 to 3,373 s each on 16 vCPUs (AMD EPYC, Intel Xeon).", "LAK ground state, with core levels and field gradients, in VASP (167 atoms): 644 s on 16 vCPUs (Intel Xeon).", "HSE06 ground state, with core levels and field gradients, in VASP (167 atoms): 4,510 s on 16 vCPUs (AMD EPYC)."]}